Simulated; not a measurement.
{"material": "Au₂Pb on ZnTe(110)", "family": "metallic compounds on III–V and II–VI semiconductors", "design": {"semiconductor": "ZnTe", "face": "(110)", "contact": "Au2Pb"}, "name": "Au₂Pb on ZnTe(110)", "semiconductor": "ZnTe", "semiconductor_face": "(110)", "contact": "Au2Pb", "contact_structure": "relaxed from COD 1510457", "contact_space_group": "Fd-3m", "spin": "none, so any magnetic order is left out", "terminating_element": null, "segregated_element": null, "method": "Periodic cells of alternating semiconductor and contact, each with two interfaces and its own orientation of the contact, which takes the strain. The learned potential PET-MAD chose each cell's endings and arrangement. Our DFT code then relaxed all but the semiconductor's middle in r²SCAN (PAW, 480 eV). A barrier joins r²SCAN's Fermi level to the bulk's HSE06 band edges through the electrostatic potential in that middle, with spin–orbit coupling in the valence edge. It and the interface energy are means of the cell's two interfaces. The interface energy is against the bulk semiconductor and the strained contact, whose strain energy is the learned potential's, at the chemical potentials given, which are in the middle of any range that is left free, and against the pure element for any added atoms. That with no reservoir has each cell at the potentials that favour it least, of those that the two crystals allow. A relaxation has settled once its forces are under 0.12 eV/Å and the next step promises under 0.03 eV, or once they are under 0.35 eV/Å and two steps have gained under 0.03 eV.", "check_against_measurements": {"summary": "This method failed its comparison with measurements on such contacts. Against 47 published barriers of cleanly laid contacts on III–V crystals, nearly all pure metals and two on an antimony-covered face, it was 0.30 eV off (root mean square), and 0.19 eV too low on average. The difference between two contacts on one crystal was 0.22 eV off, which is worse than the 0.17 eV of predicting none, though the difference between two semiconductors under one metal did beat that. These compounds, the ordered alloys and interface energies are unchecked. So these values are this method's, and aren't known to be a real contact's.", "properties": {}}, "notes": ["with one cell, the barrier is that of the arrangement found, and another search could give a different one", "every interface is clean and at 0 K; the search lets the outer 3 to 4 Å of each crystal mix, which for a reactive metal can take up most or all of the contact, as that may be only 11 Å thick", "the search is short and can miss the lowest arrangement, and the barriers have no image lowering or band bending", "the k-mesh is shifted to leave out the zone's centre, so states at a band's very edge aren't sampled; a negative barrier means that the Fermi level lies in the band, and its size is rough", "VASP supplied the band edges' small steps from the k-mesh to the true extrema, and the spin–orbit shift", "the comparison with measurements above has no II–VI crystal; in a separate one, electron barriers on ZnS, ZnTe and CdTe were nearly 0.4 eV too low"], "caution": "Some of these results are doubtful; see the notes after them.", "electron_barrier_eV": 1.26, "hole_barrier_eV": 0.7, "hse06_band_gap_eV": 1.96, "interface_energy_J_per_m2": 0.19, "interface_energy_with_no_reservoir_J_per_m2": 0.45, "values_are": "means over the cells", "cells_without_a_result": 0, "barrier_standard_error_eV": 0.14, "barrier_standard_error_is": "from the 0.14 eV by which such a contact's cells usually scatter", "chemical_potentials_against_the_elements_eV": {"Zn": -0.57, "Te": -0.57, "Au": -0.04, "Pb": -0.09}, "cells": [{"contact_face": "(110)", "contact_strains_percent": [-6.9, -6.9], "area_angstrom2": 79.3, "formula": "Au36Pb22Te36Zn32", "electron_barrier_eV": 1.26, "hole_barrier_eV": 0.7, "interface_energy_J_per_m2": 0.19, "k_mesh": [4, 4, 1], "largest_force_eV_per_angstrom": 0.063, "relaxation_settled": true, "thickest_mixed_layer_angstrom": 0.0, "contact_atoms": 58, "contact_atoms_over_3.6_angstrom_from_the_semiconductors": 44, "structure_from_the_learned_potential": {"lattice_angstrom": [[4.324, 6.115, 0.0], [-8.647, 6.115, 0.0], [-2.213, 2.912, 42.647]], "species": ["Pb", "Pb", "Au", "Au", "Au", "Pb", "Au", "Au", "Pb", "Au", "Au", "Au", "Au", "Pb", "Pb", "Pb", "Au", "Au", "Au", "Pb", "Pb", "Zn", "Te", "Te", "Te", "Te", "Te", "Zn", "Zn", "Te", "Zn", "Zn", "Te", "Zn", "Te", "Zn", "Te", "Te", "Te", "Te", "Zn", "Zn", "Zn", "Te", "Te", "Te", "Zn", "Zn", "Zn", "Te", "Te", "Te", "Zn", "Zn", "Zn", "Te", "Te", "Te", "Zn", "Zn", "Zn", "Te", "Te", "Te", "Zn", "Zn", "Zn", "Te", "Te", "Te", "Zn", "Zn", "Zn", "Te", "Zn", "Te", "Zn", "Te", "Zn", "Zn", "Te", "Zn", "Te", "Zn", "Te", "Te", "Te", "Te", "Zn", "Pb", "Pb", "Au", "Au", "Au", "Pb", "Pb", "Au", "Pb", "Au", "Au", "Au", "Pb", "Au", "Pb", "Au", "Au", "Pb", "Au", "Au", "Pb", "Au", "Au", "Au", "Au", "Pb", "Pb", "Pb", "Pb", "Au", "Au", "Au", "Au", "Au", "Au", "Au", "Au"], "cartesian_positions_angstrom": [[-5.155, 4.303, -18.389], [-0.831, 1.682, -18.009], [-3.593, 9.143, -18.715], [0.468, 5.662, -17.925], [-1.668, 7.29, -18.11], [-6.036, 7.532, -17.657], [3.003, 4.605, -17.7], [0.793, 8.421, -17.079], [-2.102, 4.794, -16.44], [-3.183, 10.647, -16.297], [0.833, 3.574, -16.07], [-3.444, 7.656, -16.018], [0.502, 0.875, -15.298], [1.877, 6.324, -15.311], [-1.093, 9.107, -14.858], [-5.363, 9.2, -14.532], [-5.416, 5.951, -14.954], [-1.053, 2.978, -14.174], [-3.186, 4.763, -13.749], [-0.349, 5.694, -12.633], [-4.345, 11.923, -12.506], [-4.325, 6.206, -11.979], [-2.22, 1.705, -11.995], [-2.301, 7.958, -12.023], [-6.455, 7.739, -11.905], [-4.301, 4.629, -9.793], [0.005, 4.602, -9.748], [-2.147, 3.085, -9.708], [-2.129, 9.204, -9.694], [-4.328, 10.68, -9.65], [-6.491, 9.174, -9.652], [-4.31, 6.106, -7.576], [2.152, 7.652, -7.576], [-0.003, 6.127, -7.555], [-2.154, 7.645, -7.572], [4.311, 6.134, -7.532], [-6.487, 7.62, -7.542], [-4.324, 4.586, -5.405], [-4.324, 10.701, -5.405], [0.0, 4.586, -5.405], [-2.162, 9.172, -5.405], [-6.486, 9.172, -5.405], [-2.162, 3.057, -5.405], [-2.162, 7.643, -3.243], [-6.486, 7.643, -3.243], [-2.162, 1.529, -3.243], [-4.324, 6.115, -3.243], [-8.647, 6.115, -3.243], [0.0, 6.115, -3.243], [-4.324, 4.586, -1.081], [-4.324, 10.701, -1.081], [0.0, 4.586, -1.081], [-2.162, 9.172, -1.081], [-6.486, 9.172, -1.081], [-2.162, 3.057, -1.081], [-2.162, 7.643, 1.081], [-6.486, 7.643, 1.081], [-2.162, 1.529, 1.081], [-4.324, 6.115, 1.081], [-8.647, 6.115, 1.081], [0.0, 6.115, 1.081], [-4.324, 4.586, 3.243], [-4.324, 10.701, 3.243], [0.0, 4.586, 3.243], [-2.162, 9.172, 3.243], [-6.486, 9.172, 3.243], [-2.162, 3.057, 3.243], [-2.162, 7.643, 5.405], [-6.486, 7.643, 5.405], [-2.162, 1.529, 5.405], [-4.324, 6.115, 5.405], [-8.647, 6.115, 5.405], [0.0, 6.115, 5.405], [-0.001, 4.56, 7.54], [-2.175, 3.07, 7.543], [-4.32, 10.7, 7.564], [-2.163, 9.19, 7.552], [-4.329, 4.598, 7.58], [-6.474, 9.16, 7.579], [0.002, 6.114, 9.648], [2.16, 7.623, 9.67], [-8.621, 6.139, 9.689], [-2.15, 7.657, 9.732], [-4.306, 6.149, 9.712], [-6.47, 7.679, 9.791], [0.032, 4.688, 11.901], [-4.442, 10.987, 12.003], [-4.369, 4.768, 12.0], [2.159, 3.163, 11.959], [-2.166, 2.756, 12.537], [-2.471, 8.743, 12.619], [-5.31, 7.875, 13.746], [-3.213, 6.03, 14.174], [1.094, 2.957, 14.916], [1.099, 6.105, 14.586], [-7.494, 6.079, 14.799], [-1.689, 3.946, 15.386], [-4.596, 3.289, 15.322], [-5.494, 10.7, 16.005], [-1.411, 6.69, 16.097], [-0.946, 1.434, 16.228], [-4.235, 7.897, 16.457], [-5.689, 5.383, 17.002], [0.43, 4.344, 17.614], [0.893, 7.646, 17.508], [-3.756, 10.345, 18.224], [-3.038, 4.785, 18.202], [2.772, 5.926, 18.65], [-1.567, 8.791, 18.059], [-7.364, 7.292, 18.402], [-5.864, 9.437, 19.785], [-0.979, 6.524, 19.439], [-5.553, 4.842, 19.86], [-1.555, 2.488, 19.311], [0.384, 8.756, 21.287], [-4.105, 11.627, 21.289], [1.258, 5.594, 21.331], [-3.092, 8.29, 20.806], [0.452, 2.448, 21.256], [-3.705, 5.672, 22.01], [-5.876, 7.126, 21.46], [-1.398, 4.465, 21.235], [-1.545, 2.489, 23.225], [-6.108, 4.273, 22.65], [-5.988, 9.466, 22.908], [-1.179, 6.531, 23.056]]}, "structure_relaxed_in_r2scan": {"lattice_angstrom": [[4.324, 6.115, 0.0], [-8.647, 6.115, 0.0], [-2.218, 2.888, 42.658]], "species": ["Pb", "Pb", "Au", "Au", "Au", "Pb", "Au", "Au", "Pb", "Au", "Au", "Au", "Au", "Pb", "Pb", "Pb", "Au", "Au", "Au", "Pb", "Pb", "Zn", "Te", "Te", "Te", "Te", "Te", "Zn", "Zn", "Te", "Zn", "Zn", "Te", "Zn", "Te", "Zn", "Te", "Te", "Te", "Te", "Zn", "Zn", "Zn", "Te", "Te", "Te", "Zn", "Zn", "Zn", "Te", "Te", "Te", "Zn", "Zn", "Zn", "Te", "Te", "Te", "Zn", "Zn", "Zn", "Te", "Te", "Te", "Zn", "Zn", "Zn", "Te", "Te", "Te", "Zn", "Zn", "Zn", "Te", "Zn", "Te", "Zn", "Te", "Zn", "Zn", "Te", "Zn", "Te", "Zn", "Te", "Te", "Te", "Te", "Zn", "Pb", "Pb", "Au", "Au", "Au", "Pb", "Pb", "Au", "Pb", "Au", "Au", "Au", "Pb", "Au", "Pb", "Au", "Au", "Pb", "Au", "Au", "Pb", "Au", "Au", "Au", "Au", "Pb", "Pb", "Pb", "Pb", "Au", "Au", "Au", "Au", "Au", "Au", "Au", "Au"], "cartesian_positions_angstrom": [[-5.102, 4.349, -18.416], [-0.895, 1.67, -18.076], [-3.576, 9.177, -18.686], [0.493, 5.708, -17.914], [-1.708, 7.254, -18.115], [-6.024, 7.572, -17.75], [3.024, 4.667, -17.655], [0.723, 8.423, -17.036], [-2.007, 4.724, -16.518], [-3.202, 10.61, -16.236], [0.801, 3.542, -16.135], [-3.472, 7.633, -16.011], [0.451, 0.899, -15.328], [1.911, 6.312, -15.293], [-1.132, 9.075, -14.834], [-5.461, 9.135, -14.565], [-5.528, 6.018, -14.919], [-1.159, 3.055, -14.173], [-3.264, 4.849, -13.914], [-0.234, 5.696, -12.613], [-4.297, 11.916, -12.523], [-4.37, 6.183, -12.034], [-2.156, 1.707, -11.974], [-2.266, 7.862, -12.012], [-6.45, 7.757, -11.846], [-4.292, 4.623, -9.813], [0.028, 4.598, -9.711], [-2.127, 3.088, -9.708], [-2.11, 9.18, -9.701], [-4.297, 10.669, -9.647], [-6.464, 9.18, -9.619], [-4.308, 6.09, -7.599], [2.162, 7.653, -7.57], [0.004, 6.131, -7.555], [-2.152, 7.638, -7.563], [4.319, 6.128, -7.545], [-6.476, 7.612, -7.521], [-4.324, 4.586, -5.405], [-4.324, 10.701, -5.405], [0.0, 4.586, -5.405], [-2.162, 9.172, -5.405], [-6.486, 9.172, -5.405], [-2.162, 3.057, -5.405], [-2.162, 7.643, -3.243], [-6.486, 7.643, -3.243], [-2.162, 1.529, -3.243], [-4.324, 6.115, -3.243], [-8.647, 6.115, -3.243], [0.0, 6.115, -3.243], [-4.324, 4.586, -1.081], [-4.324, 10.701, -1.081], [0.0, 4.586, -1.081], [-2.162, 9.172, -1.081], [-6.486, 9.172, -1.081], [-2.162, 3.057, -1.081], [-2.162, 7.643, 1.081], [-6.486, 7.643, 1.081], [-2.162, 1.529, 1.081], [-4.324, 6.115, 1.081], [-8.647, 6.115, 1.081], [0.0, 6.115, 1.081], [-4.324, 4.586, 3.243], [-4.324, 10.701, 3.243], [0.0, 4.586, 3.243], [-2.162, 9.172, 3.243], [-6.486, 9.172, 3.243], [-2.162, 3.057, 3.243], [-2.162, 7.643, 5.405], [-6.486, 7.643, 5.405], [-2.162, 1.529, 5.405], [-4.324, 6.115, 5.405], [-8.647, 6.115, 5.405], [0.0, 6.115, 5.405], [0.008, 4.552, 7.522], [-2.167, 3.062, 7.553], [-4.314, 10.694, 7.558], [-2.154, 9.19, 7.554], [-4.319, 4.594, 7.569], [-6.471, 9.148, 7.594], [0.021, 6.118, 9.62], [2.185, 7.616, 9.668], [-8.603, 6.123, 9.691], [-2.129, 7.657, 9.711], [-4.281, 6.145, 9.705], [-6.454, 7.673, 9.802], [0.03, 4.693, 11.851], [-4.412, 10.912, 11.99], [-4.301, 4.758, 11.964], [2.129, 3.146, 11.985], [-2.13, 2.744, 12.555], [-2.387, 8.743, 12.615], [-5.4, 7.935, 13.868], [-3.317, 6.101, 14.156], [1.01, 3.013, 14.958], [1.057, 6.041, 14.579], [-7.556, 6.026, 14.797], [-1.71, 3.982, 15.415], [-4.552, 3.304, 15.319], [-5.516, 10.686, 16.012], [-1.416, 6.681, 16.074], [-0.965, 1.419, 16.209], [-4.178, 7.846, 16.498], [-5.725, 5.379, 17.009], [0.424, 4.382, 17.713], [0.866, 7.653, 17.459], [-3.769, 10.36, 18.178], [-3.091, 4.819, 18.3], [2.784, 5.957, 18.631], [-1.601, 8.768, 18.031], [-7.321, 7.355, 18.387], [-5.802, 9.43, 19.796], [-0.988, 6.515, 19.432], [-5.588, 4.808, 19.868], [-1.625, 2.517, 19.303], [0.368, 8.79, 21.386], [-4.115, 11.602, 21.299], [1.255, 5.672, 21.29], [-3.052, 8.281, 20.851], [0.441, 2.424, 21.188], [-3.689, 5.675, 21.986], [-5.878, 7.123, 21.429], [-1.362, 4.468, 21.256], [-1.516, 2.488, 23.221], [-6.105, 4.327, 22.679], [-6.028, 9.489, 22.853], [-1.162, 6.503, 23.112]]}}], "notes_on_the_results": {"notes": ["in cell 1 the two interfaces together are rich in the semiconductor's anions, as the search could choose among a face's endings and add atoms; a real contact with fewer to draw on could have another barrier", "the search could add or remove atoms at the chemical potentials given, as if from a reservoir, and the interface energy includes what that gained; had the two crystals been their only source, with pure elements left over, the same cells would give 0.45 J/m², or less if those elements reacted in turn", "the calculated gap is 0.2 to 0.4 eV narrower than the measured one"]}, "run_times": ["structure search with the learned potential PET-MAD (126 atoms): 464 s on 16 vCPUs (Intel Xeon).", "r²SCAN relaxation in our DFT code (126 atoms): 358 s on 16 vCPUs (Intel Xeon).", "r²SCAN single point in our DFT code (126 atoms): 430 s on 60 vCPUs (AMD EPYC)."]}